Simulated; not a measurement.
{"formula": "HfZr2FeRh2Al3", "space_group": "Amm2", "property": "relaxed structure and formation energy", "method": {"name": "r²SCAN", "program": "dft", "known_error": "On magnetic metals in our tests, it missed measured formation enthalpies by 0.08 eV per atom and volumes by 2% on average. Its competing phases and elements may have used any of our builds. Put on one zero, their energies agreed within 0.13 meV per atom in nine of ten, but about one magnetic run in fifty ended in another state."}, "notes": ["A learned potential took the relaxation's first steps, and DFT finished it. No distortion of lower symmetry was looked for, except any that an order of spins or orbitals brings, so the crystal may be unstable against one.", "The values with spin–orbit coupling rest on a further run, with no atom moved and the spins started along c. All the others leave it out.", "The hull is built from a list of measured and predicted phases of these elements, in the same method. Most of those were relaxed by a learned potential and then loosely by DFT, which in a few left the potential's cell as it was.", "In our tests the cohesive energies of 22 transition metals missed by 0.4 eV per atom on average, and a compound carries its elements' errors in proportion.", "The states at the Fermi level are averaged over about 0.1 eV.", "A label such as Al1 counts that element's sites, in the structure's order.", "Our list of phases has no other structure of this formula, so none was compared.", "r²SCAN puts the magnetic metals Cr, Fe and Co too low in energy beside many of their compounds, so one that has been made can seem unstable, most of all where that element is among its competing phases. In our tests, the formation energies of CoSb, Co₂P, Zr₂Co, HfCo₂, FeGe, FeSi and Cr₃Si lay about 0.1 to 0.2 eV per atom above measured ones, but those of Pt's alloys with Cr or Fe (CrPt₃, FePt, FePt₃ and Fe₃Pt) lay about as far below.", "r²SCAN can give a metal moments that are too large, or that the real one lacks, and can choose the wrong order."], "caution": "Some of these results are doubtful; see the notes after them.", "structure": {"cell": {"a": 3.396, "b": 12.358, "c": 7.171}, "sites": [["Hf", "2a", 0, 0, 0], ["Zr", "4d", 0, 0.2002, 0.4012], ["Fe", "2a", 0, 0, 0.601], ["Rh", "4e", 0.5, 0.1652, 0.1007], ["Al", "2b", 0.5, 0, 0.3449], ["Al", "4e", 0.5, 0.1271, 0.7299]], "relaxed_in": "r²SCAN", "before_relaxation": {"source": "a calculated one from the Open Quantum Materials Database", "space_group": "Amm2", "cell": {"a": 3.459, "b": 12.244, "c": 7.133}, "sites": [["Hf", "2a", 0, 0, 0], ["Zr", "4d", 0, 0.1997, 0.4025], ["Fe", "2a", 0, 0, 0.604], ["Rh", "4e", 0.5, 0.1641, 0.1009], ["Al", "2b", 0.5, 0, 0.351], ["Al", "4e", 0.5, 0.1259, 0.7285]]}}, "values": {"formation_energy_eV_per_atom": -0.701, "energy_above_hull_meV_per_atom": 66, "cohesive_energy_eV_per_atom": 5.6, "band_gap_eV": 0.0, "states_at_fermi_level_per_eV_per_atom": 0.5, "unenhanced_sommerfeld_coefficient_mJ_per_K2_per_mol_of_atoms": 1.19, "density_g_per_cm3": 7.76, "volume_Å3_per_atom": 16.72, "magnetic_order": "antiferromagnetic", "kind_of_order_is_decided_in_this_method": true, "net_moment_μB_per_formula_unit": 0.0, "formation_energy_with_spin_orbit_eV_per_atom": -0.701, "band_gap_with_spin_orbit_eV": 0.0, "states_at_fermi_level_with_spin_orbit_per_eV_per_atom": 0.51, "dimensions_of_bonding": 3, "is_polar": true, "nearest_neighbours_Å": {"Fe–Al": 2.49, "Rh–Al": 2.69, "Hf–Rh": 2.75, "Zr–Rh": 2.77}, "neighbours": {"Hf": "4 Rh at 2.75 Å, 1 Fe at 2.86 Å, 6 Al (2 at 3.00 and 4 at 3.02 Å) and 2 Hf at 3.40 Å", "Zr": "4 Rh (2 at 2.77 and 2 at 2.78 Å), 1 Fe at 2.86 Å, 6 Al (2 at 2.99, 2 at 3.03 and 2 at 3.04 Å) and 2 Zr at 3.40 Å", "Fe": "6 Al (4 at 2.49 and 2 at 2.50 Å), 2 Zr at 2.86 Å and 1 Hf at 2.86 Å", "Rh": "3 Al (1 at 2.69, 1 at 2.70 and 1 at 2.73 Å), 2 Hf at 2.75 Å and 4 Zr (2 at 2.77 and 2 at 2.78 Å)", "Al1": "2 Fe at 2.50 Å, 2 Rh at 2.69 Å, 2 Hf at 3.00 Å and 4 Zr at 3.03 Å", "Al2": "2 Fe at 2.49 Å, 2 Rh at 2.70 and 2.73 Å, 4 Zr (2 at 2.99 and 2 at 3.04 Å) and 2 Hf at 3.02 Å"}, "shortest_distances_of_other_pairs_Å": {"Al–Al": 3.14, "Fe–Fe": 3.4, "Rh–Rh": 3.4, "Hf–Zr": 3.77}, "lowest_mixture_of_other_formulas": [{"formula": "Zr2RhAl3", "space_group": "P6_3/mmc", "share_of_atoms": 0.5, "formation_energy_eV_per_atom": -0.794, "structure_is_from": "Alexandria"}, {"formula": "HfFe2", "space_group": "Fd-3m", "share_of_atoms": 0.167, "formation_energy_eV_per_atom": -0.256, "structure_is_from": "the Materials Project"}, {"formula": "ZrRhAl", "space_group": "P-62m", "share_of_atoms": 0.167, "formation_energy_eV_per_atom": -0.918, "structure_is_by_analogy": true}, {"formula": "Rh2HfAl", "space_group": "I4/mmm", "share_of_atoms": 0.111, "formation_energy_eV_per_atom": -1.094, "structure_is_from": "OQMD"}, {"formula": "HfRh", "space_group": "Cmcm", "share_of_atoms": 0.056, "formation_energy_eV_per_atom": -0.946, "structure_is_by_analogy": true}], "energy_above_that_mixture_meV_per_atom": 66}, "notes_on_the_results": {"notes": ["The formation energy is relative to hcp Hf, ω-Zr (lower in r²SCAN than its usual form), ferromagnetic bcc Fe, fcc Rh and fcc Al.", "In its magnetic order, a distortion shifts atoms by up to 0.09 Å, which is averaged out in the structure that is given."]}, "run_times": {"relaxation_and_ground_state": ["The learned potential PET-OMat, first guess at the structure, which DFT may not use (9 atoms): 8 s on 4 vCPUs (AMD EPYC).", "r²SCAN single point, 7 runs (9 atoms): from 19 s (64 k-points, spin-polarised) to 44 s (384 k-points, spin-polarised, light settings) on 4 vCPUs (AMD EPYC), summing to 3.8 min.", "r²SCAN single point, 18 runs (spin-polarised): from 12 s (9 atoms, 432 k-points, light settings) to 88 s (36 atoms, 144 k-points) on 16 vCPUs (AMD EPYC), summing to 11 min.", "r²SCAN relaxation, 3 runs (spin-polarised): from 24 s (9 atoms, 256 k-points, 5 steps) to 2.4 min (36 atoms, 81 k-points, 6 steps) on 16 vCPUs (AMD EPYC), summing to 3.5 min.", "r²SCAN single point with band energies (36 atoms, 144 k-points, bands at 76 k-points, spin-polarised): 3.7 min on 16 vCPUs (AMD EPYC).", "r²SCAN single point with density of states (36 atoms, 45 k-points, 360-point k-mesh for the density of states, spin-polarised): 1.7 min on 16 vCPUs (AMD EPYC).", "r²SCAN+SOC single point with density of states (36 atoms, 45 k-points, 360-point k-mesh for the density of states): 4.1 min on 16 vCPUs (AMD EPYC).", "Together these used 6.5 vCPU-hours."]}}